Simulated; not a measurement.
{"material": "amorphous Al₂Ge₂O₇ on 4H-SiC", "family": "amorphous insulators on GaN and silicon carbide", "design": {"channel": "4H-SiC", "host": "Ge", "guest": "Al", "share": 0.5, "nitrogen": 0}, "what": "one periodic stack of amorphous Al₂Ge₂O₇ and 4H-SiC(0001), with two interfaces", "formula": "Al20C120Ge20H24O82Si120", "method": "Quenched from the melt with the learned potential PET-MAD, and partly relaxed in r²SCAN with the channel's inner planes held. The barriers use this stack's line-up, HSE06 edges for the channel, and dielectric-dependent PBE0 edges for the vibrating glass. The channel is two mirrored halves, whose backs are capped with hydrogen and face each other across a gap.", "check_against_measurements": {"summary": "Barriers for holes were compared with 18 photoemission values from three groups, mostly of simple oxides on GaN. A change of insulator within one group's values was 0.63 eV off, against 1.03 eV for predicting no change, but among the metal oxides alone it was hardly better than predicting no change. Barriers for electrons failed the same check (1.6 eV off, no better than no change), and oxynitrides, the interface's own dipole and the other properties are unchecked.", "properties": {"barrier for holes": {"bar": "missed, with an error in a change of 0.63 eV, where 0.5 was allowed and predicting no change gives 1.03", "least_change_taken_as_resolved": "0.65 eV"}}, "failed": {"barrier for electrons": "an error in a change of 1.63 eV, against a bar of 0.50 and 1.60 for predicting no change"}}, "known_limit": "Against 12 measured cases on GaN and SiC, ten of this method's conduction edges were within about 0.8 eV, as often high as low. MgO's was about 3 eV too low, and that of an oxide of Al and Ti 1.5 eV too high. So a change in the barrier for electrons between insulators was no better than predicting none.", "caveats": ["By our own rule, a cell is partly crystallised if its cations' strongest Bragg peak is over half a perfect crystal's. Glassy ones have 0.15 to 0.4 of it, and some lie between.", "The hybrid's gaps of these glasses can miss those of real films by about 2 eV either way. Silica's is 9.9 eV against a measured 8.9 (Afanas'ev and Stesmans, 2000), and MgO's barriers on GaN are 2.3 eV for holes and 0.1 for electrons, against a measured 1.2 and 2.8 (Supardan and colleagues, 2019)."], "against_photoemission": "This very pair wasn't compared. In the check's Al₂O₃ on 4H-SiC, the insulator's conduction edge over the channel's valence edge is 0.82 eV below one group's measured value, and the barrier for holes is 0.71 eV above one group's measured value. In the check's Al₂Hf₂O₇ on 4H-SiC, the insulator's conduction edge over the channel's valence edge is 0.24 eV below one group's measured value, and the barrier for holes is 1.01 eV above one group's measured value. This design may miss by another amount.", "quench_ps": 13.8, "partly_crystallised": false, "strongest_bragg_peak_of_the_cations": 0.163, "barriers_ev": {"electrons": null, "holes": null}, "r2scan_gap_at_one_k_point_ev": 0.003, "largest_force_left_ev_angstrom": 0.063, "structure_from_learned_potential": {"lattice_angstrom": [[9.228, 5.328, 0.0], [-9.228, 5.328, 0.0], [0.0, 0.0, 44.574]], "sites_fractional": [["Si", 0.001, 0.5057, 0.6168], ["Si", 0.1656, 0.8402, 0.6159], ["Si", 0.9994, 0.0073, 0.6142], ["Si", 0.1612, 0.336, 0.6147], ["Si", 0.3355, 0.6697, 0.6172], ["Si", 0.3335, 0.1755, 0.615], ["Si", 0.5073, 0.5043, 0.6161], ["Si", 0.6735, 0.8372, 0.6163], ["Si", 0.4975, 0.0016, 0.6168], ["Si", 0.6636, 0.3327, 0.613], ["Si", 0.8321, 0.6675, 0.615], ["Si", 0.8311, 0.1735, 0.613], ["C", 0.1689, 0.6722, 0.6022], ["C", 0.333, 0.0048, 0.6015], ["C", 0.1652, 0.1704, 0.6001], ["C", 0.3351, 0.5024, 0.6025], ["C", 0.5028, 0.8358, 0.6026], ["C", 0.5007, 0.337, 0.5997], ["C", 0.6686, 0.6712, 0.6002], ["C", 0.833, 0.0055, 0.6002], ["C", 0.6624, 0.166, 0.5999], ["C", 0.8334, 0.5013, 0.6007], ["C", 0.9985, 0.8376, 0.6011], ["C", 0.9979, 0.3396, 0.5996], ["Si", 0.1671, 0.6675, 0.5594], ["Si", 0.3334, 0.0007, 0.5591], ["Si", 0.1663, 0.1671, 0.5584], ["Si", 0.334, 0.5007, 0.5595], ["Si", 0.5004, 0.8335, 0.5596], ["Si", 0.5, 0.3341, 0.5582], ["Si", 0.6667, 0.6673, 0.5586], ["Si", 0.833, 0.0005, 0.5583], ["Si", 0.6654, 0.166, 0.5582], ["Si", 0.8336, 0.5002, 0.5587], ["Si", 0.9996, 0.8341, 0.5588], ["Si", 0.9997, 0.3349, 0.5582], ["C", 0.1667, 0.5, 0.5443], ["C", 0.3333, 0.8333, 0.5443], ["C", 0.1667, 1.0, 0.5443], ["C", 0.3333, 0.3333, 0.5443], ["C", 0.5, 0.6667, 0.5443], ["C", 0.5, 0.1667, 0.5443], ["C", 0.6667, 0.5, 0.5443], ["C", 0.8333, 0.8333, 0.5443], ["C", 0.6667, 1.0, 0.5443], ["C", 0.8333, 0.3333, 0.5443], ["C", 0.0, 0.6667, 0.5443], ["C", 0.0, 0.1667, 0.5443], ["Si", 0.1667, 0.5, 0.5018], ["Si", 0.3333, 0.8333, 0.5018], ["Si", 0.1667, 1.0, 0.5018], ["Si", 0.3333, 0.3333, 0.5018], ["Si", 0.5, 0.6667, 0.5018], ["Si", 0.5, 0.1667, 0.5018], ["Si", 0.6667, 0.5, 0.5018], ["Si", 0.8333, 0.8333, 0.5018], ["Si", 0.6667, 1.0, 0.5018], ["Si", 0.8333, 0.3333, 0.5018], ["Si", 0.0, 0.6667, 0.5018], ["Si", 0.0, 0.1667, 0.5018], ["C", 0.1667, 0.6667, 0.4877], ["C", 0.3333, 0.0, 0.4877], ["C", 0.1667, 0.1667, 0.4877], ["C", 0.3333, 0.5, 0.4877], ["C", 0.5, 0.8333, 0.4877], ["C", 0.5, 0.3333, 0.4877], ["C", 0.6667, 0.6667, 0.4877], ["C", 0.8333, 0.0, 0.4877], ["C", 0.6667, 0.1667, 0.4877], ["C", 0.8333, 0.5, 0.4877], ["C", 0.0, 0.8333, 0.4877], ["C", 0.0, 0.3333, 0.4877], ["Si", 0.1667, 0.6667, 0.4453], ["Si", 0.3333, 0.0, 0.4453], ["Si", 0.1667, 0.1667, 0.4453], ["Si", 0.3333, 0.5, 0.4453], ["Si", 0.5, 0.8333, 0.4453], ["Si", 0.5, 0.3333, 0.4453], ["Si", 0.6667, 0.6667, 0.4453], ["Si", 0.8333, 0.0, 0.4453], ["Si", 0.6667, 0.1667, 0.4453], ["Si", 0.8333, 0.5, 0.4453], ["Si", 0.0, 0.8333, 0.4453], ["Si", 0.0, 0.3333, 0.4453], ["C", 1.0, 0.5, 0.4313], ["C", 0.1667, 0.8333, 0.4313], ["C", 0.0, 0.0, 0.4313], ["C", 0.1667, 0.3333, 0.4313], ["C", 0.3333, 0.6667, 0.4313], ["C", 0.3333, 0.1667, 0.4313], ["C", 0.5, 0.5, 0.4313], ["C", 0.6667, 0.8333, 0.4313], ["C", 0.5, 1.0, 0.4313], ["C", 0.6667, 0.3333, 0.4313], ["C", 0.8333, 0.6667, 0.4313], ["C", 0.8333, 0.1667, 0.4313], ["Si", 1.0, 0.5, 0.3889], ["Si", 0.1667, 0.8333, 0.3889], ["Si", 0.0, 0.0, 0.3889], ["Si", 0.1667, 0.3333, 0.3889], ["Si", 0.3333, 0.6667, 0.3889], ["Si", 0.3333, 0.1667, 0.3889], ["Si", 0.5, 0.5, 0.3889], ["Si", 0.6667, 0.8333, 0.3889], ["Si", 0.5, 1.0, 0.3889], ["Si", 0.6667, 0.3333, 0.3889], ["Si", 0.8333, 0.6667, 0.3889], ["Si", 0.8333, 0.1667, 0.3889], ["C", 0.1667, 0.6667, 0.3747], ["C", 0.3333, 0.0, 0.3747], ["C", 0.1667, 0.1667, 0.3747], ["C", 0.3333, 0.5, 0.3747], ["C", 0.5, 0.8333, 0.3747], ["C", 0.5, 0.3333, 0.3747], ["C", 0.6667, 0.6667, 0.3747], ["C", 0.8333, 0.0, 0.3747], ["C", 0.6667, 0.1667, 0.3747], ["C", 0.8333, 0.5, 0.3747], ["C", 0.0, 0.8333, 0.3747], ["C", 0.0, 0.3333, 0.3747], ["H", 0.1667, 0.6667, 0.3507], ["H", 0.3333, 0.0, 0.3507], ["H", 0.1667, 0.1667, 0.3507], ["H", 0.3333, 0.5, 0.3507], ["H", 0.5, 0.8333, 0.3507], ["H", 0.5, 0.3333, 0.3507], ["H", 0.6667, 0.6667, 0.3507], ["H", 0.8333, 0.0, 0.3507], ["H", 0.6667, 0.1667, 0.3507], ["H", 0.8333, 0.5, 0.3507], ["H", 0.0, 0.8333, 0.3507], ["H", 0.0, 0.3333, 0.3507], ["Si", 0.999, 0.5035, 0.9984], ["Si", 0.1659, 0.8391, 0.0005], ["Si", 0.0035, 0.0041, 0.0006], ["Si", 0.1666, 0.3408, 0.9995], ["Si", 0.3353, 0.6678, 0.9993], ["Si", 0.3373, 0.1708, 0.0003], ["Si", 0.4987, 0.4963, 0.9989], ["Si", 0.672, 0.8325, 0.9987], ["Si", 0.4966, 0.9946, 0.9977], ["Si", 0.6701, 0.3379, 0.9988], ["Si", 0.8331, 0.6683, 0.0003], ["Si", 0.8357, 0.1679, 0.9991], ["C", 0.168, 0.6699, 0.0131], ["C", 0.3346, 0.0029, 0.0142], ["C", 0.1694, 0.1721, 0.0136], ["C", 0.3355, 0.5026, 0.0142], ["C", 0.5033, 0.8326, 0.0133], ["C", 0.5024, 0.3344, 0.0144], ["C", 0.6647, 0.6638, 0.0139], ["C", 0.8352, 0.0018, 0.0142], ["C", 0.6655, 0.1659, 0.0121], ["C", 0.8351, 0.5031, 0.0146], ["C", 0.9988, 0.8353, 0.015], ["C", 0.9989, 0.3367, 0.014], ["Si", 0.1667, 0.6669, 0.0558], ["Si", 0.3339, 0.0006, 0.0562], ["Si", 0.167, 0.1678, 0.0561], ["Si", 0.3341, 0.5008, 0.0562], ["Si", 0.5008, 0.8331, 0.0556], ["Si", 0.5007, 0.3337, 0.0563], ["Si", 0.6658, 0.6658, 0.0561], ["Si", 0.8334, 0.0003, 0.0562], ["Si", 0.6662, 0.1663, 0.0552], ["Si", 0.8338, 0.5005, 0.0563], ["Si", 0.9996, 0.8334, 0.0566], ["Si", 0.9996, 0.3341, 0.056], ["C", 0.1667, 0.5, 0.0705], ["C", 0.3333, 0.8333, 0.0705], ["C", 0.1667, 1.0, 0.0705], ["C", 0.3333, 0.3333, 0.0705], ["C", 0.5, 0.6667, 0.0705], ["C", 0.5, 0.1667, 0.0705], ["C", 0.6667, 0.5, 0.0705], ["C", 0.8333, 0.8333, 0.0705], ["C", 0.6667, 1.0, 0.0705], ["C", 0.8333, 0.3333, 0.0705], ["C", 0.0, 0.6667, 0.0705], ["C", 0.0, 0.1667, 0.0705], ["Si", 0.1667, 0.5, 0.113], ["Si", 0.3333, 0.8333, 0.113], ["Si", 0.1667, 1.0, 0.113], ["Si", 0.3333, 0.3333, 0.113], ["Si", 0.5, 0.6667, 0.113], ["Si", 0.5, 0.1667, 0.113], ["Si", 0.6667, 0.5, 0.113], ["Si", 0.8333, 0.8333, 0.113], ["Si", 0.6667, 1.0, 0.113], ["Si", 0.8333, 0.3333, 0.113], ["Si", 0.0, 0.6667, 0.113], ["Si", 0.0, 0.1667, 0.113], ["C", 0.1667, 0.6667, 0.1271], ["C", 0.3333, 0.0, 0.1271], ["C", 0.1667, 0.1667, 0.1271], ["C", 0.3333, 0.5, 0.1271], ["C", 0.5, 0.8333, 0.1271], ["C", 0.5, 0.3333, 0.1271], ["C", 0.6667, 0.6667, 0.1271], ["C", 0.8333, 0.0, 0.1271], ["C", 0.6667, 0.1667, 0.1271], ["C", 0.8333, 0.5, 0.1271], ["C", 0.0, 0.8333, 0.1271], ["C", 0.0, 0.3333, 0.1271], ["Si", 0.1667, 0.6667, 0.1695], ["Si", 0.3333, 0.0, 0.1695], ["Si", 0.1667, 0.1667, 0.1695], ["Si", 0.3333, 0.5, 0.1695], ["Si", 0.5, 0.8333, 0.1695], ["Si", 0.5, 0.3333, 0.1695], ["Si", 0.6667, 0.6667, 0.1695], ["Si", 0.8333, 0.0, 0.1695], ["Si", 0.6667, 0.1667, 0.1695], ["Si", 0.8333, 0.5, 0.1695], ["Si", 0.0, 0.8333, 0.1695], ["Si", 0.0, 0.3333, 0.1695], ["C", 1.0, 0.5, 0.1835], ["C", 0.1667, 0.8333, 0.1835], ["C", 0.0, 0.0, 0.1835], ["C", 0.1667, 0.3333, 0.1835], ["C", 0.3333, 0.6667, 0.1835], ["C", 0.3333, 0.1667, 0.1835], ["C", 0.5, 0.5, 0.1835], ["C", 0.6667, 0.8333, 0.1835], ["C", 0.5, 1.0, 0.1835], ["C", 0.6667, 0.3333, 0.1835], ["C", 0.8333, 0.6667, 0.1835], ["C", 0.8333, 0.1667, 0.1835], ["Si", 1.0, 0.5, 0.2259], ["Si", 0.1667, 0.8333, 0.2259], ["Si", 0.0, 0.0, 0.2259], ["Si", 0.1667, 0.3333, 0.2259], ["Si", 0.3333, 0.6667, 0.2259], ["Si", 0.3333, 0.1667, 0.2259], ["Si", 0.5, 0.5, 0.2259], ["Si", 0.6667, 0.8333, 0.2259], ["Si", 0.5, 1.0, 0.2259], ["Si", 0.6667, 0.3333, 0.2259], ["Si", 0.8333, 0.6667, 0.2259], ["Si", 0.8333, 0.1667, 0.2259], ["C", 0.1667, 0.6667, 0.2401], ["C", 0.3333, 0.0, 0.2401], ["C", 0.1667, 0.1667, 0.2401], ["C", 0.3333, 0.5, 0.2401], ["C", 0.5, 0.8333, 0.2401], ["C", 0.5, 0.3333, 0.2401], ["C", 0.6667, 0.6667, 0.2401], ["C", 0.8333, 0.0, 0.2401], ["C", 0.6667, 0.1667, 0.2401], ["C", 0.8333, 0.5, 0.2401], ["C", 0.0, 0.8333, 0.2401], ["C", 0.0, 0.3333, 0.2401], ["H", 0.1667, 0.6667, 0.2641], ["H", 0.3333, 0.0, 0.2641], ["H", 0.1667, 0.1667, 0.2641], ["H", 0.3333, 0.5, 0.2641], ["H", 0.5, 0.8333, 0.2641], ["H", 0.5, 0.3333, 0.2641], ["H", 0.6667, 0.6667, 0.2641], ["H", 0.8333, 0.0, 0.2641], ["H", 0.6667, 0.1667, 0.2641], ["H", 0.8333, 0.5, 0.2641], ["H", 0.0, 0.8333, 0.2641], ["H", 0.0, 0.3333, 0.2641], ["O", 0.8286, 0.6604, 0.651], ["O", 0.3245, 0.0606, 0.6987], ["O", 0.0334, 0.2811, 0.9098], ["O", 0.3823, 0.5439, 0.7051], ["O", 0.8489, 0.1669, 0.9632], ["O", 0.0353, 0.2686, 0.7442], ["Al", 0.0387, 0.225, 0.8324], ["O", 0.9639, 0.6044, 0.8482], ["O", 0.2843, 0.9105, 0.9166], ["O", 0.1698, 0.364, 0.9641], ["Al", 0.3246, 0.9692, 0.8798], ["O", 0.5086, 0.8474, 0.9093], ["Ge", 0.8909, 0.9113, 0.7917], ["O", 0.8214, 0.5905, 0.7514], ["O", 0.9291, 0.8746, 0.7557], ["Al", 0.8723, 0.4221, 0.8345], ["Al", 0.4688, 0.9978, 0.6917], ["O", 0.6982, 0.8409, 0.6527], ["Al", 0.8571, 0.8648, 0.9428], ["Ge", 0.563, 0.0258, 0.8509], ["Ge", 0.0115, 0.9313, 0.8554], ["O", 0.7925, 0.4513, 0.6934], ["O", 0.5684, 0.7342, 0.8682], ["O", 0.8668, 0.0487, 0.6975], ["O", 0.3902, 0.8677, 0.8599], ["O", 0.0019, 0.5119, 0.6529], ["O", 0.5224, 0.8366, 0.7062], ["O", 0.2304, 0.1452, 0.7682], ["O", 0.0077, 0.876, 0.8161], ["Al", 0.3855, 0.7091, 0.8776], ["O", 0.7359, 0.2144, 0.9135], ["O", 0.8355, 0.6707, 0.9631], ["O", 0.3326, 0.1987, 0.6501], ["O", 0.0087, 0.0905, 0.8614], ["O", 0.9856, 0.5097, 0.9619], ["O", 0.7565, 0.7111, 0.7006], ["Ge", 0.1525, 0.9532, 0.9332], ["Al", 0.6439, 0.6838, 0.8389], ["Al", 0.2364, 0.4963, 0.9353], ["O", 0.6436, 0.1387, 0.7027], ["O", 0.3424, 0.1756, 0.9633], ["O", 0.1593, 0.5407, 0.7079], ["Al", 0.3765, 0.8204, 0.9358], ["O", 0.847, 0.7893, 0.8678], ["Ge", 0.3156, 0.4635, 0.8318], ["O", 0.4512, 0.0799, 0.7628], ["O", 0.1829, 0.3533, 0.8049], ["O", 0.6782, 0.5481, 0.8534], ["Al", 0.1625, 0.2406, 0.8937], ["Ge", 0.7532, 0.2733, 0.6767], ["O", 0.5062, 0.3928, 0.7036], ["Al", 0.5979, 0.3978, 0.8292], ["Ge", 0.4051, 0.203, 0.7783], ["Ge", 0.7375, 0.4132, 0.764], ["O", 0.502, 0.1217, 0.8753], ["O", 0.171, 0.9423, 0.8634], ["Al", 0.8354, 0.5157, 0.9459], ["O", 0.9426, 0.313, 0.8341], ["Al", 0.831, 0.1731, 0.731], ["O", 0.0301, 0.6984, 0.7094], ["O", 0.7932, 0.2988, 0.7519], ["Al", 0.6824, 0.5271, 0.6752], ["Ge", 0.4278, 0.9411, 0.7877], ["O", 0.9812, 0.1025, 0.7974], ["Al", 0.9883, 0.52, 0.6925], ["Ge", 0.5826, 0.8332, 0.744], ["Ge", 0.3466, 0.6837, 0.6926], ["Ge", 0.0753, 0.7337, 0.8059], ["Ge", 0.19, 0.3942, 0.7201], ["O", 0.5908, 0.6703, 0.7492], ["O", 0.3122, 0.3964, 0.9154], ["O", 0.2213, 0.3182, 0.8573], ["O", 0.4371, 0.8054, 0.7675], ["O", 0.9785, 0.841, 0.9182], ["O", 0.1544, 0.8493, 0.6518], ["O", 0.4875, 0.4767, 0.9623], ["O", 0.8281, 0.1836, 0.65], ["O", 0.6989, 0.8275, 0.9633], ["O", 0.7259, 0.8094, 0.8091], ["Al", 0.9963, 0.1935, 0.6733], ["O", 0.4736, 0.9639, 0.9625], ["O", 0.2136, 0.1245, 0.9139], ["O", 0.9241, 0.3097, 0.6971], ["O", 0.6854, 0.3646, 0.963], ["O", 0.546, 0.3773, 0.7609], ["O", 0.2623, 0.8768, 0.8055], ["O", 0.3404, 0.6708, 0.6537], ["O", 0.7319, 0.0005, 0.7511], ["O", 0.3066, 0.4072, 0.7512], ["O", 0.5377, 0.5079, 0.6514], ["O", 0.8185, 0.9815, 0.9159], ["Ge", 0.8461, 0.8904, 0.6787], ["O", 0.8063, 0.5042, 0.9061], ["Al", 0.6688, 0.894, 0.8908], ["O", 0.4486, 0.2389, 0.8159], ["Ge", 0.1627, 0.8786, 0.6904], ["O", 0.0083, 0.9981, 0.964], ["O", 0.5739, 0.0387, 0.8122], ["O", 0.7046, 0.3357, 0.8557], ["O", 0.7148, 0.0319, 0.8645], ["O", 0.7513, 0.4285, 0.804], ["Ge", 0.6563, 0.2987, 0.8946], ["Al", 0.338, 0.2342, 0.6878], ["Al", 0.8433, 0.6196, 0.8736], ["O", 0.1796, 0.2493, 0.698], ["O", 0.3011, 0.827, 0.6985], ["O", 0.5198, 0.3248, 0.9095], ["O", 0.3282, 0.6624, 0.9621], ["O", 0.2993, 0.6039, 0.8448], ["O", 0.1296, 0.326, 0.6498], ["Al", 0.136, 0.2387, 0.7733], ["O", 0.0151, 0.9108, 0.7006], ["O", 0.1625, 0.8508, 0.9644], ["Ge", 0.9001, 0.744, 0.7276], ["O", 0.4927, 0.517, 0.8201], ["Ge", 0.4849, 0.4944, 0.7343], ["Ge", 0.4025, 0.323, 0.9369], ["Ge", 0.8637, 0.1673, 0.9245], ["O", 0.9892, 0.0234, 0.6513], ["O", 0.2627, 0.6308, 0.9088], ["O", 0.6544, 0.3203, 0.65], ["O", 0.4942, 0.0027, 0.6527]]}, "structure_after_r2scan": {"lattice_angstrom": [[9.228, 5.328, 0.0], [-9.228, 5.328, 0.0], [0.0, 0.0, 44.574]], "sites_fractional": [["Si", 0.0016, 0.5026, 0.6169], ["Si", 0.1654, 0.8362, 0.6157], ["Si", 0.999, 0.0037, 0.6143], ["Si", 0.1615, 0.3326, 0.615], ["Si", 0.3358, 0.666, 0.6174], ["Si", 0.3334, 0.172, 0.6148], ["Si", 0.507, 0.501, 0.6163], ["Si", 0.6739, 0.8341, 0.6165], ["Si", 0.4969, 0.9985, 0.6165], ["Si", 0.6638, 0.3301, 0.6133], ["Si", 0.8328, 0.6645, 0.615], ["Si", 0.8301, 0.1694, 0.6131], ["C", 0.1685, 0.6684, 0.6023], ["C", 0.3315, 0.0008, 0.6013], ["C", 0.1645, 0.1669, 0.6001], ["C", 0.3339, 0.4984, 0.6025], ["C", 0.5019, 0.8319, 0.6027], ["C", 0.4999, 0.3335, 0.5998], ["C", 0.6674, 0.6673, 0.6002], ["C", 0.8324, 0.0021, 0.6003], ["C", 0.6615, 0.163, 0.6001], ["C", 0.8328, 0.4976, 0.6007], ["C", 0.9979, 0.834, 0.6012], ["C", 0.9966, 0.3358, 0.5998], ["Si", 0.1675, 0.6671, 0.5594], ["Si", 0.3335, 0.0005, 0.559], ["Si", 0.1665, 0.1669, 0.5583], ["Si", 0.3341, 0.5002, 0.5595], ["Si", 0.5009, 0.8332, 0.5595], ["Si", 0.5004, 0.334, 0.5582], ["Si", 0.667, 0.6672, 0.5586], ["Si", 0.8332, 0.0004, 0.5584], ["Si", 0.6657, 0.166, 0.5582], ["Si", 0.8339, 0.4999, 0.5586], ["Si", 0.9998, 0.8339, 0.5588], ["Si", 0.0, 0.3346, 0.5582], ["C", 0.1667, 0.5, 0.5443], ["C", 0.3333, 0.8333, 0.5443], ["C", 0.1667, 1.0, 0.5443], ["C", 0.3333, 0.3333, 0.5443], ["C", 0.5, 0.6667, 0.5443], ["C", 0.5, 0.1667, 0.5443], ["C", 0.6667, 0.5, 0.5443], ["C", 0.8333, 0.8333, 0.5443], ["C", 0.6667, 1.0, 0.5443], ["C", 0.8333, 0.3333, 0.5443], ["C", 0.0, 0.6667, 0.5443], ["C", 0.0, 0.1667, 0.5443], ["Si", 0.1667, 0.5, 0.5018], ["Si", 0.3333, 0.8333, 0.5018], ["Si", 0.1667, 1.0, 0.5018], ["Si", 0.3333, 0.3333, 0.5018], ["Si", 0.5, 0.6667, 0.5018], ["Si", 0.5, 0.1667, 0.5018], ["Si", 0.6667, 0.5, 0.5018], ["Si", 0.8333, 0.8333, 0.5018], ["Si", 0.6667, 1.0, 0.5018], ["Si", 0.8333, 0.3333, 0.5018], ["Si", 0.0, 0.6667, 0.5018], ["Si", 0.0, 0.1667, 0.5018], ["C", 0.1667, 0.6667, 0.4877], ["C", 0.3333, 0.0, 0.4877], ["C", 0.1667, 0.1667, 0.4877], ["C", 0.3333, 0.5, 0.4877], ["C", 0.5, 0.8333, 0.4877], ["C", 0.5, 0.3333, 0.4877], ["C", 0.6667, 0.6667, 0.4877], ["C", 0.8333, 0.0, 0.4877], ["C", 0.6667, 0.1667, 0.4877], ["C", 0.8333, 0.5, 0.4877], ["C", 0.0, 0.8333, 0.4877], ["C", 0.0, 0.3333, 0.4877], ["Si", 0.1667, 0.6667, 0.4453], ["Si", 0.3333, 0.0, 0.4453], ["Si", 0.1667, 0.1667, 0.4453], ["Si", 0.3333, 0.5, 0.4453], ["Si", 0.5, 0.8333, 0.4453], ["Si", 0.5, 0.3333, 0.4453], ["Si", 0.6667, 0.6667, 0.4453], ["Si", 0.8333, 0.0, 0.4453], ["Si", 0.6667, 0.1667, 0.4453], ["Si", 0.8333, 0.5, 0.4453], ["Si", 0.0, 0.8333, 0.4453], ["Si", 0.0, 0.3333, 0.4453], ["C", 1.0, 0.5, 0.4313], ["C", 0.1667, 0.8333, 0.4313], ["C", 0.0, 0.0, 0.4313], ["C", 0.1667, 0.3333, 0.4313], ["C", 0.3333, 0.6667, 0.4313], ["C", 0.3333, 0.1667, 0.4313], ["C", 0.5, 0.5, 0.4313], ["C", 0.6667, 0.8333, 0.4313], ["C", 0.5, 1.0, 0.4313], ["C", 0.6667, 0.3333, 0.4313], ["C", 0.8333, 0.6667, 0.4313], ["C", 0.8333, 0.1667, 0.4313], ["Si", 1.0, 0.5, 0.3889], ["Si", 0.1667, 0.8333, 0.3889], ["Si", 0.0, 0.0, 0.3889], ["Si", 0.1667, 0.3333, 0.3889], ["Si", 0.3333, 0.6667, 0.3889], ["Si", 0.3333, 0.1667, 0.3889], ["Si", 0.5, 0.5, 0.3889], ["Si", 0.6667, 0.8333, 0.3889], ["Si", 0.5, 1.0, 0.3889], ["Si", 0.6667, 0.3333, 0.3889], ["Si", 0.8333, 0.6667, 0.3889], ["Si", 0.8333, 0.1667, 0.3889], ["C", 0.1667, 0.6667, 0.3747], ["C", 0.3333, 0.0, 0.3747], ["C", 0.1667, 0.1667, 0.3747], ["C", 0.3333, 0.5, 0.3747], ["C", 0.5, 0.8333, 0.3747], ["C", 0.5, 0.3333, 0.3747], ["C", 0.6667, 0.6667, 0.3747], ["C", 0.8333, 0.0, 0.3747], ["C", 0.6667, 0.1667, 0.3747], ["C", 0.8333, 0.5, 0.3747], ["C", 0.0, 0.8333, 0.3747], ["C", 0.0, 0.3333, 0.3747], ["H", 0.1667, 0.6667, 0.3507], ["H", 0.3333, 0.0, 0.3507], ["H", 0.1667, 0.1667, 0.3507], ["H", 0.3333, 0.5, 0.3507], ["H", 0.5, 0.8333, 0.3507], ["H", 0.5, 0.3333, 0.3507], ["H", 0.6667, 0.6667, 0.3507], ["H", 0.8333, 0.0, 0.3507], ["H", 0.6667, 0.1667, 0.3507], ["H", 0.8333, 0.5, 0.3507], ["H", 0.0, 0.8333, 0.3507], ["H", 0.0, 0.3333, 0.3507], ["Si", 0.999, 0.5014, 0.9985], ["Si", 0.1661, 0.8371, 0.0003], ["Si", 0.0019, 0.0003, 0.9999], ["Si", 0.1668, 0.3386, 0.9995], ["Si", 0.3356, 0.6658, 0.9992], ["Si", 0.3375, 0.1692, 0.0001], ["Si", 0.501, 0.4972, 0.9999], ["Si", 0.672, 0.8309, 0.999], ["Si", 0.4975, 0.9934, 0.9976], ["Si", 0.6693, 0.3358, 0.9991], ["Si", 0.8323, 0.6652, 0.0009], ["Si", 0.8365, 0.1651, 0.9987], ["C", 0.1677, 0.6674, 0.0129], ["C", 0.3344, 0.0007, 0.014], ["C", 0.1679, 0.1686, 0.0131], ["C", 0.3353, 0.5004, 0.0142], ["C", 0.5025, 0.8303, 0.0134], ["C", 0.5019, 0.3325, 0.0146], ["C", 0.665, 0.6623, 0.0147], ["C", 0.8344, 0.9992, 0.0143], ["C", 0.6655, 0.1638, 0.0118], ["C", 0.8336, 0.4996, 0.0148], ["C", 0.9982, 0.8321, 0.0149], ["C", 0.998, 0.3338, 0.0139], ["Si", 0.167, 0.6669, 0.0557], ["Si", 0.3343, 0.0007, 0.0561], ["Si", 0.167, 0.1674, 0.0558], ["Si", 0.3344, 0.5008, 0.0562], ["Si", 0.501, 0.8332, 0.0557], ["Si", 0.5009, 0.3337, 0.0564], ["Si", 0.6663, 0.6662, 0.0565], ["Si", 0.8338, 0.0003, 0.0561], ["Si", 0.6666, 0.1663, 0.0552], ["Si", 0.8338, 0.5003, 0.0564], ["Si", 0.9998, 0.8333, 0.0566], ["Si", 0.9998, 0.3338, 0.0559], ["C", 0.1667, 0.5, 0.0705], ["C", 0.3333, 0.8333, 0.0705], ["C", 0.1667, 1.0, 0.0705], ["C", 0.3333, 0.3333, 0.0705], ["C", 0.5, 0.6667, 0.0705], ["C", 0.5, 0.1667, 0.0705], ["C", 0.6667, 0.5, 0.0705], ["C", 0.8333, 0.8333, 0.0705], ["C", 0.6667, 1.0, 0.0705], ["C", 0.8333, 0.3333, 0.0705], ["C", 0.0, 0.6667, 0.0705], ["C", 0.0, 0.1667, 0.0705], ["Si", 0.1667, 0.5, 0.113], ["Si", 0.3333, 0.8333, 0.113], ["Si", 0.1667, 1.0, 0.113], ["Si", 0.3333, 0.3333, 0.113], ["Si", 0.5, 0.6667, 0.113], ["Si", 0.5, 0.1667, 0.113], ["Si", 0.6667, 0.5, 0.113], ["Si", 0.8333, 0.8333, 0.113], ["Si", 0.6667, 1.0, 0.113], ["Si", 0.8333, 0.3333, 0.113], ["Si", 0.0, 0.6667, 0.113], ["Si", 0.0, 0.1667, 0.113], ["C", 0.1667, 0.6667, 0.1271], ["C", 0.3333, 0.0, 0.1271], ["C", 0.1667, 0.1667, 0.1271], ["C", 0.3333, 0.5, 0.1271], ["C", 0.5, 0.8333, 0.1271], ["C", 0.5, 0.3333, 0.1271], ["C", 0.6667, 0.6667, 0.1271], ["C", 0.8333, 0.0, 0.1271], ["C", 0.6667, 0.1667, 0.1271], ["C", 0.8333, 0.5, 0.1271], ["C", 0.0, 0.8333, 0.1271], ["C", 0.0, 0.3333, 0.1271], ["Si", 0.1667, 0.6667, 0.1695], ["Si", 0.3333, 0.0, 0.1695], ["Si", 0.1667, 0.1667, 0.1695], ["Si", 0.3333, 0.5, 0.1695], ["Si", 0.5, 0.8333, 0.1695], ["Si", 0.5, 0.3333, 0.1695], ["Si", 0.6667, 0.6667, 0.1695], ["Si", 0.8333, 0.0, 0.1695], ["Si", 0.6667, 0.1667, 0.1695], ["Si", 0.8333, 0.5, 0.1695], ["Si", 0.0, 0.8333, 0.1695], ["Si", 0.0, 0.3333, 0.1695], ["C", 1.0, 0.5, 0.1835], ["C", 0.1667, 0.8333, 0.1835], ["C", 0.0, 0.0, 0.1835], ["C", 0.1667, 0.3333, 0.1835], ["C", 0.3333, 0.6667, 0.1835], ["C", 0.3333, 0.1667, 0.1835], ["C", 0.5, 0.5, 0.1835], ["C", 0.6667, 0.8333, 0.1835], ["C", 0.5, 1.0, 0.1835], ["C", 0.6667, 0.3333, 0.1835], ["C", 0.8333, 0.6667, 0.1835], ["C", 0.8333, 0.1667, 0.1835], ["Si", 1.0, 0.5, 0.2259], ["Si", 0.1667, 0.8333, 0.2259], ["Si", 0.0, 0.0, 0.2259], ["Si", 0.1667, 0.3333, 0.2259], ["Si", 0.3333, 0.6667, 0.2259], ["Si", 0.3333, 0.1667, 0.2259], ["Si", 0.5, 0.5, 0.2259], ["Si", 0.6667, 0.8333, 0.2259], ["Si", 0.5, 1.0, 0.2259], ["Si", 0.6667, 0.3333, 0.2259], ["Si", 0.8333, 0.6667, 0.2259], ["Si", 0.8333, 0.1667, 0.2259], ["C", 0.1667, 0.6667, 0.2401], ["C", 0.3333, 0.0, 0.2401], ["C", 0.1667, 0.1667, 0.2401], ["C", 0.3333, 0.5, 0.2401], ["C", 0.5, 0.8333, 0.2401], ["C", 0.5, 0.3333, 0.2401], ["C", 0.6667, 0.6667, 0.2401], ["C", 0.8333, 0.0, 0.2401], ["C", 0.6667, 0.1667, 0.2401], ["C", 0.8333, 0.5, 0.2401], ["C", 0.0, 0.8333, 0.2401], ["C", 0.0, 0.3333, 0.2401], ["H", 0.1667, 0.6667, 0.2641], ["H", 0.3333, 0.0, 0.2641], ["H", 0.1667, 0.1667, 0.2641], ["H", 0.3333, 0.5, 0.2641], ["H", 0.5, 0.8333, 0.2641], ["H", 0.5, 0.3333, 0.2641], ["H", 0.6667, 0.6667, 0.2641], ["H", 0.8333, 0.0, 0.2641], ["H", 0.6667, 0.1667, 0.2641], ["H", 0.8333, 0.5, 0.2641], ["H", 0.0, 0.8333, 0.2641], ["H", 0.0, 0.3333, 0.2641], ["O", 0.8282, 0.6527, 0.651], ["O", 0.3188, 0.046, 0.6983], ["O", 0.0333, 0.2496, 0.909], ["O", 0.3792, 0.5259, 0.7053], ["O", 0.8496, 0.1588, 0.9629], ["O", 0.0358, 0.2503, 0.7444], ["Al", 0.0356, 0.1947, 0.8308], ["O", 0.9626, 0.5743, 0.8468], ["O", 0.2772, 0.876, 0.9156], ["O", 0.1686, 0.3629, 0.9642], ["Al", 0.3209, 0.9386, 0.8788], ["O", 0.5122, 0.833, 0.9092], ["Ge", 0.8894, 0.8843, 0.7907], ["O", 0.8205, 0.5689, 0.7512], ["O", 0.9276, 0.8526, 0.7545], ["Al", 0.8699, 0.3925, 0.833], ["Al", 0.4628, 0.9895, 0.691], ["O", 0.6987, 0.8338, 0.6528], ["Al", 0.8513, 0.8438, 0.9437], ["Ge", 0.5634, 0.0063, 0.8503], ["Ge", 0.0123, 0.9025, 0.8525], ["O", 0.7933, 0.4396, 0.694], ["O", 0.5744, 0.7114, 0.8693], ["O", 0.8651, 0.0366, 0.6978], ["O", 0.3935, 0.8429, 0.8591], ["O", 0.0013, 0.5035, 0.653], ["O", 0.5222, 0.8159, 0.7064], ["O", 0.2318, 0.1212, 0.7663], ["O", 0.01, 0.8474, 0.8136], ["Al", 0.3893, 0.684, 0.8764], ["O", 0.7338, 0.1892, 0.9136], ["O", 0.8275, 0.6609, 0.9637], ["O", 0.3315, 0.19, 0.6501], ["O", 0.0041, 0.0572, 0.8574], ["O", 0.9815, 0.506, 0.9624], ["O", 0.7516, 0.6944, 0.7004], ["Ge", 0.143, 0.9199, 0.93], ["Al", 0.6542, 0.6602, 0.8405], ["Al", 0.2579, 0.4891, 0.9358], ["O", 0.6368, 0.126, 0.7022], ["O", 0.3502, 0.1777, 0.9633], ["O", 0.1589, 0.5266, 0.7082], ["Al", 0.3887, 0.8163, 0.9362], ["O", 0.8479, 0.7598, 0.8653], ["Ge", 0.3195, 0.432, 0.8326], ["O", 0.4476, 0.0506, 0.762], ["O", 0.1887, 0.3179, 0.8057], ["O", 0.6773, 0.5156, 0.8548], ["Al", 0.1738, 0.222, 0.8958], ["Ge", 0.7513, 0.2619, 0.6772], ["O", 0.5026, 0.3742, 0.7031], ["Al", 0.5946, 0.3726, 0.8285], ["Ge", 0.4051, 0.1771, 0.7773], ["Ge", 0.7356, 0.3904, 0.7632], ["O", 0.4962, 0.0964, 0.8751], ["O", 0.1595, 0.8939, 0.8633], ["Al", 0.8334, 0.5087, 0.9456], ["O", 0.9463, 0.2892, 0.8317], ["Al", 0.8341, 0.1519, 0.7312], ["O", 0.03, 0.6834, 0.7093], ["O", 0.7933, 0.2764, 0.7518], ["Al", 0.6811, 0.5114, 0.6741], ["Ge", 0.4261, 0.9141, 0.7873], ["O", 0.9798, 0.0754, 0.7954], ["Al", 0.9885, 0.5049, 0.6927], ["Ge", 0.5829, 0.8107, 0.7437], ["Ge", 0.3475, 0.6695, 0.6929], ["Ge", 0.0755, 0.702, 0.8048], ["Ge", 0.1893, 0.3791, 0.7204], ["O", 0.5913, 0.6477, 0.7493], ["O", 0.3193, 0.372, 0.918], ["O", 0.2268, 0.2922, 0.8592], ["O", 0.4373, 0.779, 0.7675], ["O", 0.9642, 0.8047, 0.9188], ["O", 0.1535, 0.8389, 0.6517], ["O", 0.4959, 0.4842, 0.9629], ["O", 0.8245, 0.175, 0.6502], ["O", 0.694, 0.8182, 0.9638], ["O", 0.7276, 0.7793, 0.8091], ["Al", 0.9947, 0.1821, 0.6733], ["O", 0.476, 0.9611, 0.9624], ["O", 0.2018, 0.084, 0.911], ["O", 0.9229, 0.2959, 0.6973], ["O", 0.6783, 0.3612, 0.9629], ["O", 0.5445, 0.3516, 0.7599], ["O", 0.2604, 0.8482, 0.8051], ["O", 0.3403, 0.66, 0.6538], ["O", 0.7321, 0.9779, 0.7509], ["O", 0.3052, 0.3865, 0.7511], ["O", 0.5371, 0.5019, 0.6515], ["O", 0.8172, 0.9588, 0.9159], ["Ge", 0.8453, 0.8777, 0.6788], ["O", 0.8078, 0.4817, 0.906], ["Al", 0.6699, 0.8755, 0.8904], ["O", 0.4471, 0.211, 0.8151], ["Ge", 0.1598, 0.8626, 0.6903], ["O", 0.9991, 0.9853, 0.9637], ["O", 0.5724, 0.0146, 0.8117], ["O", 0.7053, 0.3037, 0.855], ["O", 0.7149, 0.0118, 0.864], ["O", 0.7482, 0.4029, 0.8034], ["Ge", 0.6579, 0.2747, 0.8939], ["Al", 0.3334, 0.2192, 0.6877], ["Al", 0.8476, 0.5935, 0.8729], ["O", 0.1758, 0.2346, 0.6975], ["O", 0.302, 0.8146, 0.6981], ["O", 0.5227, 0.3038, 0.9091], ["O", 0.3342, 0.6592, 0.9618], ["O", 0.309, 0.5788, 0.8435], ["O", 0.1262, 0.3173, 0.6499], ["Al", 0.1371, 0.2133, 0.7724], ["O", 0.0096, 0.8921, 0.6995], ["O", 0.163, 0.8476, 0.9644], ["Ge", 0.8939, 0.7211, 0.7269], ["O", 0.4985, 0.4882, 0.821], ["Ge", 0.4827, 0.4741, 0.7339], ["Ge", 0.4342, 0.3286, 0.9391], ["Ge", 0.8652, 0.1453, 0.9244], ["O", 0.9875, 0.0163, 0.6515], ["O", 0.2707, 0.6017, 0.907], ["O", 0.6571, 0.3201, 0.6504], ["O", 0.4918, 0.9973, 0.6523]]}, "definitions": "The barrier for holes is the channel's valence edge less the insulator's, and that for electrons is the insulator's conduction edge less the channel's. By our own rule, the glass's valence edge passes over one filled level for every 20 anions, which in oxides usually puts it 0.2 to 0.7 eV under the highest, and with nitrogen can put it further. Its conduction edge passes over up to as many empty levels that are spread over fewer than ten atoms.", "notes_on_the_results": {"why_null": "Most of this design's stacks have no gap, so charge can cross their interfaces and pin the line-up. The mean barriers are left null, as are those of each stack with no gap."}, "run_times": ["r²SCAN and HSE06 on the channel's crystal (8 atoms): 8 s on 16 vCPUs (Intel Xeon).", "melt, quench and vibrations of the glass with PET-MAD, 6 runs (121 atoms): 3,716 to 3,879 s each on 4 vCPUs (AMD EPYC).", "r²SCAN relaxation of the glass in the DFT code, 6 runs (121 atoms): 170 to 587 s each on 16 vCPUs (AMD EPYC, Intel Xeon).", "levels of the glass in the DFT code, once with HSE06 and twice with dielectric-dependent PBE0, 6 runs (121 atoms): 421 to 585 s each on 16 vCPUs (AMD EPYC, Intel Xeon).", "melt and quench of the insulator on the channel with PET-MAD, 10 runs (290 atoms): 1,272 to 2,353 s each on 16 vCPUs (AMD EPYC).", "r²SCAN relaxation of the stack in the DFT code, 10 runs (386 atoms): 254 to 558 s each on 16 vCPUs (AMD EPYC, Intel Xeon)."]}